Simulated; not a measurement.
{"formula": "C16H12BrMnN2O3S", "space_group": "P-1", "property": "orbital make-up of the electronic states", "method": {"name": "r²SCAN+rVV10, with Löwdin's projections of the states", "program": "our DFT code", "known_error": "In our tests on 61 crystals, our DFT code and VASP agreed within 0.05 eV on a centre and 1 point on a share nine times in ten, but another choice of orbitals often changes a share by 10 to 60% of itself, and typically moves a centre by 0.1 eV, or by 0.3 for an early metal's d and 0.7 for a metal's p."}, "notes": ["Our DFT code projects the states on free atoms' orbitals, made orthogonal by Löwdin's method, and our own script averages over energy, so counts and shares are approximate.", "A shell's centre is the mean energy of the middle 80% of its filled states, over all its element's atoms, and its marks are the means around their 10% and 90% points. Its count includes its share of the bonds, so a formally empty shell has one too.", "Energies are from the valence-band top, and states are counted down to −12 eV. A shell may have gaps between its marks, so its centre is a mean and needn't be a level. Weight in a distant band can pull a mark far out, and the centre too.", "The shares of the highest filled and the lowest empty state are means over any states that are degenerate with them. Those within 0.3 eV can differ, since a flatter band nearby can outweigh that state.", "The rest of the states lies in shells that aren't named, such as most elements' outer s, or in no orbital, as between the atoms. Most metals' empty p shells aren't projected on, so their neighbours' counts and shares take in part of that weight.", "These states are calculated without spin–orbit coupling, which would split Br 4p."], "caution": "Some of these results are doubtful; see the notes after them.", "values": {"filled_shells": {"N 2p": {"electrons_per_atom": 3.4, "centre_eV": -5.5, "lower_mark_eV": -9.7, "upper_mark_eV": -2.8}, "H 1s": {"electrons_per_atom": 0.7, "centre_eV": -6.25, "lower_mark_eV": -10.2, "upper_mark_eV": -3.7}, "Mn 3d": {"electrons_per_atom": 5.9, "centre_eV": -1.82, "lower_mark_eV": -6.1, "upper_mark_eV": -0.5}, "C 2p": {"electrons_per_atom": 2.6, "centre_eV": -5.51, "lower_mark_eV": -9.3, "upper_mark_eV": -1.9}, "O 2p": {"electrons_per_atom": 4.4, "centre_eV": -6.52, "lower_mark_eV": -9.1, "upper_mark_eV": -3.6}, "S 3p": {"electrons_per_atom": 3.9, "centre_eV": -2.94, "lower_mark_eV": -6.7, "upper_mark_eV": -0.1}, "Br 4p": {"electrons_per_atom": 5.5, "centre_eV": -1.56, "lower_mark_eV": -2.7, "upper_mark_eV": -0.5}}, "shares_within_0.3_eV_of_the_valence_band_top_percent": {"S 3p": 48, "C 2p": 38, "Mn 3d": 5, "H 1s": 3, "N 2p": 2, "Br 4p": 2, "O 2p": 1, "the rest": 2}, "shares_within_0.3_eV_of_the_conduction_band_bottom_percent": {"C 2p": 58, "N 2p": 31, "Br 4p": 3, "Mn 3d": 3, "O 2p": 1, "the rest": 4}, "shares_of_the_highest_filled_state_percent": {"S 3p": 55, "C 2p": 35, "H 1s": 3, "Mn 3d": 3, "N 2p": 2, "the rest": 1}, "shares_of_the_lowest_empty_state_percent": {"C 2p": 56, "N 2p": 33, "Br 4p": 3, "Mn 3d": 3, "O 2p": 1, "the rest": 4}}, "structure": {"cell": {"a": 7.425, "b": 9.078, "c": 12.777, "alpha": 95.83, "beta": 91.49, "gamma": 104.46}, "sites": [["N", "2i", 0.0466, 0.3956, 0.2768], ["N", "2i", 0.1917, 0.2597, 0.4126], ["H", "2i", 0.0926, 0.7657, 0.0507], ["H", "2i", 0.1134, 0.5992, 0.3774], ["H", "2i", 0.2409, 0.3186, 0.9983], ["H", "2i", 0.2713, 0.0698, 0.4543], ["H", "2i", 0.2701, 0.6043, 0.558], ["H", "2i", 0.2966, 0.6804, 0.7998], ["H", "2i", 0.3604, 0.9029, 0.1468], ["H", "2i", 0.4234, 0.1948, 0.6242], ["H", "2i", 0.3966, 0.778, 0.036], ["H", "2i", 0.4201, 0.4669, 0.6815], ["H", "2i", 0.4394, 0.5455, 0.9258], ["H", "2i", 0.4322, 0.1595, 0.8582], ["Mn", "2i", 0.05, 0.1709, 0.2717], ["C", "2i", 0.0079, 0.6692, 0.0846], ["C", "2i", 0.0259, 0.5305, 0.8017], ["C", "2i", 0.0472, 0.9794, 0.2958], ["C", "2i", 0.0887, 0.8975, 0.8482], ["C", "2i", 0.089, 0.5945, 0.1557], ["C", "2i", 0.1144, 0.4791, 0.3637], ["C", "2i", 0.1812, 0.3795, 0.9436], ["C", "2i", 0.1945, 0.4082, 0.442], ["C", "2i", 0.2133, 0.5826, 0.8334], ["C", "2i", 0.2526, 0.1908, 0.1992], ["C", "2i", 0.2738, 0.1881, 0.4783], ["C", "2i", 0.273, 0.4858, 0.5382], ["C", "2i", 0.2921, 0.5065, 0.9038], ["C", "2i", 0.3588, 0.2594, 0.5749], ["C", "2i", 0.3566, 0.4097, 0.6061], ["C", "2i", 0.4189, 0.8074, 0.121], ["O", "2i", 0.0453, 0.8587, 0.3165], ["O", "2i", 0.1749, 0.9473, 0.9258], ["O", "2i", 0.3793, 0.1975, 0.1475], ["S", "2i", 0.3283, 0.6457, 0.1913], ["Br", "2i", 0.2535, 0.8727, 0.6323]], "relaxed_in": "r²SCAN+rVV10", "starting_structure": "a measured one from the Crystallography Open Database"}, "ground_state": {"method": "r²SCAN+rVV10", "program": "our DFT code", "energy_above_hull_meV_per_atom": 277, "magnetic_order": "none"}, "notes_on_the_results": {"notes": ["What a shell has below the lowest energy that is counted, as in the 2s bands of N, O and F, is left out, so its count can be short. That limit may run through a band here, so the marks and centres of H 1s may depend on it.", "The remaining notes are on the crystal's structure and ground state.", "Its volume ends 8% smaller and its cell's c ends 6% shorter than in the measured structure from which it began. The calculation leaves out thermal and zero-point expansion.", "In our tests on crystals of molecules, so narrow a gap in r²SCAN+rVV10 was typically 25 to 40% narrower than HSE06's."]}, "run_times": {"this_property": ["Our DFT code, r²SCAN+rVV10 single point with density of states (72 atoms, 36 k-points, 280-point k-mesh for the density of states): 3.6 min on 16 vCPUs (AMD EPYC)."]}}